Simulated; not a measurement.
{"material": "amorphous Si₈Ge₆Se₇₂S₁₄", "family": "selector and phase-change alloys", "design": {"base": "Se", "second": "Ge", "second_percent": 6, "third": "S", "third_percent": 14, "fourth": "Si", "fourth_percent": 8}, "nominal_atomic_percent": {"Ge": 6.0, "S": 14.0, "Se": 72.0, "Si": 8.0}, "method": "One cell of this glass, which learned potentials quenched from the melt and DFT then relaxed. One cell's values scatter about the glass's. The melts were cooled under a load, which was chosen to bring six trial glasses near their measured densities. So fast a quench leaves more disorder than a real glass has, and the composition may really crystallise or unmix. VASP then calculated the cells in r²SCAN+rVV10 at one k-point, without spin. A cell counts as relaxed if no force is over 0.15 eV/Å. A learned potential proposes how the ions follow a strain or a field, and directions in which it slides are pinned. That can leave one cell's modulus a fifth too high. The moduli are Voigt's averages, an upper bound. Neighbours are counted within 0.4 Å of the sum of their covalent radii but not across four-membered rings, and their means are over the atoms. The mean bond length averages each kind of bond's median. The formation energy is from the elements' crystals and molecules, whose runs had their own cutoff and k-meshes, with no correction. The electrons' responses are plain r²SCAN's. The spectrum is of independent electrons on a finer mesh, with the empty bands raised by HSE06's shift. Tauc's line is fitted where α is 100,000 to 400,000 per cm. The index is at 1550 nm, from that spectrum alone. The index leaves out the defects' absorption, below the Tauc gap or under 0.25 eV in r²SCAN. A nearly gapless cell's index can be a fifth from the others'.", "check_against_measurements": {"summary": "Against measurements on chalcogenide films and glasses, this method's mean error, and its root-mean-square error in a change, were: density 3% low and 4% (32 cases, and 1 with no value); Young's modulus 14% low and 20% (32 cases); index 7% high and 11% (18 cases); dielectric constant κ 4% high and 24% (8 cases, and 2 with no value); Tauc gap 22% low and 29% (27 cases). Over amorphous materials of all sorts, they were 1% high and 2% for 50 bond lengths, and 1% high and 13% for 53 coordination numbers. Between like materials the Tauc gap did no better than predicting no change. There were too few cases to judge dielectric constant κ. No formation energy or thermal conductivity was compared.", "properties": {"density": {"bar": "met", "least_change_taken_as_resolved": "10%"}, "Young's modulus": {"bar": "missed, with an error in a change of 20%, against a bar of 13% and 44% for predicting no change", "least_change_taken_as_resolved": "22%"}, "refractive index": {"bar": "missed, with an error in a change of 11%, against a bar of 3.5% and 22% for predicting no change", "least_change_taken_as_resolved": "13%"}, "mean bond length": {"bar": "missed, with an error in a change of 2.7% among films, against a bar of 2% and 22% for predicting no change", "least_change_taken_as_resolved": "4%"}, "mean coordination number": {"bar": "missed, with an error in a change of 13% (15% among films), against a bar of 10% and 69% for predicting no change", "least_change_taken_as_resolved": "17%"}}, "failed": {"Tauc gap, between like materials": "an error in a change of 29%, against a bar of 9% and 24% for predicting no change"}}, "atoms_in_the_cell": {"Ge": 6, "S": 14, "Se": 72, "Si": 8}, "density_g_per_cm3": 3.743, "youngs_modulus_gpa": 11.835, "mean_coordination": 2.28, "mean_bond_length_angstrom": 2.308, "formation_energy_ev_per_atom": -0.109, "static_dielectric_constant": 6.564, "refractive_index": 2.348, "bulk_modulus_gpa": 9.448, "shear_modulus_gpa": 4.583, "electronic_dielectric_constant": 5.556, "hse06_gap_between_levels_at_gamma_ev": 2.049, "failures": [], "structure_from_the_learned_potential": {"cubic_cell_side_angstrom": 14.532, "positions_angstrom": {"Ge": [[10.885, 11.806, 10.404], [12.697, 11.676, 13.537], [6.728, 10.844, 5.586], [5.979, 6.634, 3.469], [2.695, 5.345, 13.175], [9.513, 3.486, 7.681]], "S": [[5.655, 4.585, 6.011], [7.921, 13.803, 0.04], [8.591, 3.916, 9.673], [8.894, 9.458, 1.162], [1.341, 1.719, 9.875], [7.94, 7.571, 4.048], [0.233, 5.417, 8.512], [5.622, 10.5, 3.678], [3.556, 5.921, 11.173], [4.26, 7.454, 4.57], [11.424, 2.263, 5.016], [8.883, 10.817, 4.921], [6.086, 7.189, 1.322], [10.051, 8.05, 12.512]], "Se": [[10.366, 9.12, 8.071], [13.124, 5.254, 2.972], [14.473, 2.235, 3.029], [10.799, 1.132, 13.494], [8.068, 6.992, 12.258], [14.378, 0.103, 2.129], [13.329, 6.256, 9.999], [6.73, 10.718, 13.451], [14.516, 6.713, 1.856], [0.883, 7.552, 5.59], [13.075, 7.054, 5.854], [3.57, 6.446, 7.869], [2.086, 4.551, 4.834], [2.696, 11.14, 14.076], [12.386, 10.738, 1.177], [6.02, 4.357, 12.913], [10.524, 13.686, 6.643], [14.424, 6.653, 12.029], [3.468, 13.961, 8.099], [10.253, 3.996, 4.306], [7.435, 7.917, 10.22], [7.401, 13.119, 10.654], [12.365, 10.63, 5.543], [4.881, 4.18, 10.872], [3.581, 10.902, 4.442], [2.69, 12.473, 2.965], [14.072, 10.293, 12.164], [6.926, 2.286, 1.414], [8.108, 1.961, 6.548], [11.974, 9.801, 9.663], [6.35, 12.341, 0.57], [12.774, 13.313, 3.191], [2.829, 2.285, 4.779], [14.106, 11.703, 4.462], [12.116, 8.575, 4.389], [10.111, 3.324, 13.82], [2.014, 1.59, 11.962], [14.378, 14.44, 7.123], [12.47, 13.546, 9.945], [11.591, 2.724, 8.557], [2.666, 7.325, 14.483], [5.64, 0.935, 2.811], [8.91, 14.358, 3.63], [1.167, 8.88, 9.152], [1.904, 13.717, 6.334], [3.462, 14.239, 11.912], [14.151, 13.549, 13.535], [2.629, 2.967, 8.638], [6.163, 9.202, 7.248], [6.718, 13.063, 6.393], [3.379, 1.597, 2.592], [8.748, 11.741, 9.317], [0.452, 4.555, 12.986], [2.286, 5.981, 1.844], [9.831, 5.352, 6.243], [2.454, 10.291, 7.729], [6.005, 4.296, 3.832], [12.377, 8.529, 0.316], [4.174, 3.825, 14.301], [4.445, 1.497, 7.978], [13.693, 12.446, 8.239], [4.648, 10.407, 8.563], [6.915, 1.088, 13.904], [1.457, 11.058, 1.55], [9.903, 0.905, 11.317], [9.273, 7.213, 8.889], [11.395, 4.296, 12.059], [5.792, 11.654, 11.532], [12.824, 3.325, 1.64], [10.494, 11.981, 12.745], [2.107, 12.619, 10.853], [9.571, 6.143, 1.066]], "Si": [[9.806, 0.93, 5.416], [8.086, 7.647, 1.927], [1.385, 7.081, 7.782], [10.165, 8.112, 0.081], [8.778, 12.889, 5.397], [3.866, 5.708, 5.744], [10.39, 3.009, 10.462], [1.036, 11.946, 12.729]]}}, "structure_relaxed_by_dft": {"cubic_cell_side_angstrom": 14.446, "positions_angstrom": {"Ge": [[10.947, 11.649, 10.1], [12.615, 11.744, 13.308], [6.562, 10.801, 5.368], [5.782, 6.667, 3.338], [2.599, 5.896, 13.381], [9.377, 3.585, 7.463]], "S": [[5.58, 4.712, 5.866], [7.936, 13.777, 0.014], [8.337, 3.964, 9.42], [8.934, 9.475, 1.3], [1.583, 1.764, 9.977], [7.727, 7.542, 4.078], [0.42, 5.377, 8.601], [5.414, 10.468, 3.474], [3.834, 6.615, 11.634], [3.927, 7.396, 4.31], [11.43, 2.246, 4.878], [8.751, 10.809, 4.837], [6.058, 7.299, 1.223], [10.121, 8.073, 12.57]], "Se": [[10.489, 8.857, 7.909], [13.55, 3.674, 2.298], [0.354, 0.559, 1.956], [10.678, 1.007, 13.118], [8.155, 7.003, 12.249], [12.634, 13.939, 1.952], [13.192, 6.153, 9.825], [6.881, 10.59, 13.426], [13.414, 5.845, 1.583], [0.917, 7.687, 5.797], [13.185, 6.672, 5.883], [3.709, 6.515, 7.861], [1.931, 4.519, 5.018], [2.673, 11.382, 14.217], [12.238, 11.001, 1.112], [5.782, 4.345, 13.3], [10.157, 13.794, 6.739], [14.14, 6.751, 11.879], [3.884, 14.069, 8.45], [10.445, 4.099, 4.152], [7.586, 7.915, 10.197], [7.46, 12.832, 10.465], [11.956, 10.065, 5.113], [4.73, 4.625, 11.241], [3.436, 10.709, 4.446], [2.467, 12.468, 3.246], [14.097, 10.254, 12.19], [6.784, 2.249, 1.572], [7.967, 2.242, 6.123], [12.075, 9.631, 9.463], [6.434, 12.237, 0.584], [12.684, 13.333, 4.185], [2.7, 2.291, 5.136], [13.893, 11.33, 4.508], [12.277, 7.96, 4.154], [10.38, 3.219, 13.761], [2.297, 1.595, 12.056], [0.318, 14.325, 6.949], [12.567, 13.344, 9.686], [11.357, 2.68, 8.42], [1.887, 7.817, 0.165], [5.542, 0.895, 3.042], [8.871, 14.264, 3.516], [1.385, 8.833, 9.412], [2.529, 13.615, 6.566], [3.699, 14.125, 11.963], [14.041, 13.635, 13.181], [2.823, 3.092, 8.796], [5.993, 9.146, 6.991], [6.465, 13.008, 6.19], [3.266, 1.575, 2.969], [8.778, 11.487, 9.051], [0.636, 4.714, 12.691], [1.166, 6.686, 2.075], [10.059, 5.432, 6.105], [2.389, 10.361, 7.895], [5.786, 4.328, 3.683], [12.41, 8.68, 0.573], [3.819, 4.271, 0.207], [4.77, 1.718, 8.244], [13.59, 12.425, 7.692], [4.67, 10.41, 8.463], [6.773, 1.11, 13.946], [1.24, 11.248, 1.663], [9.213, 1.132, 11.26], [9.377, 7.043, 8.878], [11.359, 4.177, 11.815], [5.898, 11.377, 11.455], [0.049, 2.333, 0.523], [10.447, 11.978, 12.412], [2.337, 12.537, 10.868], [9.551, 6.155, 1.16]], "Si": [[9.696, 1.033, 5.264], [8.028, 7.673, 1.972], [1.513, 7.106, 7.938], [10.225, 8.138, 0.23], [8.597, 12.878, 5.329], [3.737, 5.758, 5.703], [10.081, 3.02, 10.29], [1.095, 11.979, 12.691]]}}, "run_times": ["melt and quench on a learned NEP in LAMMPS, and an anneal on PET-MAD-S 1.6, 6 runs (100 atoms): 638 to 738 s each on 4 vCPUs (Intel Xeon).", "r²SCAN+rVV10 relaxation in VASP, 6 runs (100 atoms): 639 to 1,263 s each on 16 vCPUs (AMD EPYC, Intel Xeon).", "r²SCAN response to a field in VASP, 4 runs (100 atoms): 1,166 to 2,573 s each on 16 vCPUs (AMD EPYC).", "r²SCAN+rVV10 force constants in VASP, 4 runs (100 atoms): 471 to 619 s each on 16 vCPUs (AMD EPYC).", "r²SCAN+rVV10 elastic constants in VASP, 5 runs (100 atoms): 686 to 1,651 s each on 16 vCPUs (AMD EPYC, Intel Xeon).", "HSE06 levels in VASP, 4 runs (100 atoms): 117 to 239 s each on 16 vCPUs (AMD EPYC).", "r²SCAN optical spectrum in VASP, 4 runs (100 atoms): 462 to 776 s each on 16 vCPUs (AMD EPYC, Intel Xeon).", "r²SCAN+rVV10 elastic constants in VASP, with no result: 707 s on 16 vCPUs (AMD EPYC)."]}